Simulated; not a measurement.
{"formula": "AgAu2F12", "space_group": "P-1", "property": "dielectric response", "method": {"name": "r²SCAN+rVV10 finite displacements for the vibrations and the Born charges, by forces and Berry phases, and HSE06 perturbation theory for the electronic permittivity, at 0 K, in its magnetic order", "program": "dft", "known_error": "In our tests of this method on magnetic insulators in which HSE06 gave a value, most of them with a U, the electronic permittivity was typically 5% from the measured one (12 crystals, whose mean errors reached 10%), and the static one typically 7% (15, many measured at room temperature, whose mean errors reached 21%), but no tested crystal was made of layers or chains or had a moment on a 4d or 5d metal."}, "notes": ["Perturbation theory here doesn't take r²SCAN with spin, so the electronic permittivity is HSE06's, on the same structure.", "The indices and the reflectance, at normal incidence, hold well below the gap and above the vibrations, and the polarisability is by Clausius and Mossotti's relation. A single permittivity is a mean over directions, and the single index and the reflectance follow from the mean electronic permittivity. The principal indices are listed lowest first, and the birefringence is their spread.", "Tensors have x along a and y in the plane of a and b, and a Born tensor is that of the atom at its site's listed position, with a row for each direction of the field. An element's sites are numbered in the structure's order.", "The listed frequencies are harmonic, at Γ and transverse, with each degenerate set given once. Stability away from Γ wasn't calculated.", "The values leave out spin–orbit coupling.", "The remaining notes are on the crystal's structure and ground state.", "Without a U, the gap in r²SCAN+rVV10 of a compound with moments on an open d shell can be several times too narrow.", "r²SCAN+rVV10 can choose the wrong magnetic order, or give one to a crystal that really has none."], "caution": "Some of these results are doubtful; see the notes after them.", "values": {"static_permittivity": 4.16, "electronic_permittivity": 3.05, "ionic_permittivity": 1.1, "refractive_index": 1.75, "principal_refractive_indices": [1.683, 1.765, 1.793], "birefringence": 0.11, "reflectance_below_the_gap": 0.074, "electronic_polarisability_Å3_per_formula_unit": 19.7, "static_permittivity_tensor": [[4.2, 0.09, -0.34], [0.09, 4.42, 0.06], [-0.34, 0.06, 3.86]], "electronic_permittivity_tensor": [[3.01, 0.04, -0.14], [0.04, 3.2, 0], [-0.14, 0, 2.95]], "born_charges_e": [{"site": "Ag", "mean": 2.35, "tensor": [[2.35, 0.24, -0.31], [0.06, 2.98, 0.16], [-0.54, -0.05, 1.71]]}, {"site": "Au", "mean": 3.04, "tensor": [[3.04, -0.18, -0.57], [0.12, 2.98, -0.07], [0.44, 0.2, 3.11]]}, {"site": "F1", "mean": -0.73, "tensor": [[-1.12, 0.57, -0.01], [0.53, -0.69, -0.02], [-0.23, 0.15, -0.38]]}, {"site": "F2", "mean": -0.56, "tensor": [[-0.37, -0.19, -0.08], [-0.42, -0.74, -0.36], [-0.27, -0.46, -0.56]]}, {"site": "F3", "mean": -0.84, "tensor": [[-0.8, -0.5, 0.66], [-0.42, -0.68, 0.62], [0.52, 0.52, -1.03]]}, {"site": "F4", "mean": -0.55, "tensor": [[-0.37, -0.19, 0.46], [-0.16, -0.39, 0.43], [0.21, 0.21, -0.9]]}, {"site": "F5", "mean": -0.82, "tensor": [[-0.41, -0.18, -0.2], [-0.22, -1.35, -0.77], [-0.2, -0.69, -0.71]]}, {"site": "F6", "mean": -0.72, "tensor": [[-1.15, 0.54, -0.11], [0.55, -0.63, 0.09], [-0.19, 0.1, -0.39]]}], "infrared_active_frequencies_cm-1": [68, 88, 96, 123, 160, 179, 200, 209, 216, 227, 234, 261, 274, 353, 359, 541, 548, 580, 631, 646, 656], "permittivity_that_each_adds": [0.17, 0.08, 0.07, 0.06, 0.1, 0.06, 0.01, 0.01, 0.01, 0.0, 0.01, 0.01, 0.04, 0.03, 0.02, 0.12, 0.08, 0.02, 0.1, 0.06, 0.06], "other_optical_frequencies_cm-1": [50, 57, 76, 100, 117, 154, 208, 214, 220, 234, 241, 251, 266, 295, 331, 502, 542, 575, 633, 650, 663], "highest_polar_longitudinal_frequency_cm-1": 679}, "structure": {"cell": {"a": 5.028, "b": 5.385, "c": 8.363, "alpha": 75.94, "beta": 90.12, "gamma": 68.28}, "sites": [["Ag", "1a", 0, 0, 0], ["Au", "2i", 0.2489, 0.5201, 0.742], ["F", "2i", 0.1484, 0.2532, 0.2817], ["F", "2i", 0.1872, 0.2826, 0.6279], ["F", "2i", 0.2078, 0.2806, 0.9515], ["F", "2i", 0.2981, 0.7523, 0.5477], ["F", "2i", 0.317, 0.755, 0.8698], ["F", "2i", 0.3465, 0.7084, 0.2247]], "relaxed_in": "r²SCAN+rVV10", "starting_structure": "a guess, made by putting other elements into another crystal's structure, and relaxing or resizing it with learned potentials"}, "ground_state": {"method": "r²SCAN+rVV10", "program": "dft", "energy_above_hull_meV_per_atom": 0, "magnetic_order": "antiferromagnetic", "kind_of_order_is_decided_in_this_method": false}, "notes_on_the_results": {"notes": ["Light that passes straight through the layers has indices of 1.732 and 1.792, which differ by 0.060.", "For a field straight across the layers the static permittivity is 3.86. Of the 1.10 that the ions add to the mean permittivity, 0.17 comes from the vibration at 68 cm⁻¹ (kinetic energy 68% F and 29% Ag), 0.12 from that at 541 cm⁻¹ (95% F) and 0.10 from that at 160 cm⁻¹ (53% F and 42% Ag). The polar vibrations' mean frequency, weighted by what each adds and taken over inverse squares, is 128 cm⁻¹.", "The lowest optical vibration's kinetic energy is 61% Au and 39% F, and the highest one's 87% F and 13% Au.", "Where the gap without exact exchange is narrow or closed, as it is here, HSE06's electronic permittivity can be far off.", "The structure's symmetry forbids piezoelectricity.", "For comparison, the crystal was relaxed again and calculated wholly in PBEsol, with a U of 5 eV on Ag, without dispersion forces. Its volume there is 15.2% larger. Its gap on the k-mesh is then 0.57 eV. That gives a mean electronic permittivity of 3.85 and a static one of 4.88, with the lowest vibration at 36 cm⁻¹. That relaxation, and any run in PBEsol with phonons or Berry phases, count in this record's times, but not in its values.", "The remaining notes are on the crystal's structure and ground state.", "The magnetic order is undecided, since the lowest states are too close to rank with confidence.", "The gap depends on the order: in r²SCAN+rVV10 and on the same k-points, another state, with a net moment of 1.0 μB per formula unit, has a gap that is 0.06 eV narrower."]}, "run_times": {"this_property": ["r²SCAN+rVV10 finite-difference Γ-point phonons with their ground state (30 atoms, 112 k-points, spin-polarised): 63 min on 16 vCPUs (AMD EPYC).", "r²SCAN+rVV10 single point with Berry-phase polarisation, 46 runs (30 atoms, 140 k-points, spin-polarised): 49 s to 2.5 min each on 16 vCPUs, summing to 80 min.", "HSE06 single point (30 atoms, 24 k-points, spin-polarised): 1.9 min on 16 vCPUs (AMD EPYC).", "HSE06 DFPT permittivity and Born charges with their ground state (30 atoms, 24 k-points, spin-polarised): 85 min on 32 vCPUs (AMD EPYC).", "PBEsol+U single point, 3 runs (30 atoms, spin-polarised): from 8 s (24 k-points) to 33 s (96 k-points) on 16 vCPUs (AMD EPYC), summing to 51 s.", "PBEsol+U search for the lowest filling of the orbitals (30 atoms, 8 k-points, spin-polarised, light settings): 19 s on 4 vCPUs (AMD EPYC).", "PBEsol+U relaxation, 3 runs (30 atoms, spin-polarised): from 29 s (48 k-points, 2 steps) to 64 s (48 k-points, 13 steps) on 16 vCPUs (AMD EPYC), summing to 2.2 min.", "PBEsol+U single point with band energies, 2 runs (30 atoms, 96 k-points, spin-polarised): 60 s (bands at 68 k-points) and 80 s (bands at 186 k-points) on 16 vCPUs (AMD EPYC).", "PBEsol+U DFPT Γ-point phonons, permittivity and Born charges with their ground state (30 atoms, 96 k-points, further k-points of its own for the field's response, spin-polarised): 42 min on 16 vCPUs (AMD EPYC).", "Together these used 97 vCPU-hours."]}}